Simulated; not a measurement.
{"formula": "MnFeSi4", "space_group": "P4/mmm", "property": "orbital make-up of the electronic states", "method": {"name": "r²SCAN, with Löwdin's projections of the states", "program": "our DFT code", "known_error": "In our tests on 61 crystals, our DFT code and VASP agreed within 0.05 eV on a centre and 1 point on a share nine times in ten, but another choice of orbitals often changes a share by 10 to 60% of itself, and typically moves a centre by 0.1 eV, or by 0.3 for an early metal's d and 0.7 for a metal's p."}, "notes": ["Our DFT code projects the states on free atoms' orbitals, made orthogonal by Löwdin's method, and our own script averages over energy, so counts and shares are approximate.", "A shell's centre is the mean energy of the middle 80% of its filled states, over all its element's atoms, and its marks are the means around their 10% and 90% points. Its count includes its share of the bonds, so a formally empty shell has one too.", "Energies are from the Fermi level, and states are counted down to −12 eV, or −17 for Si 3p. A shell may have gaps between its marks, so its centre is a mean and needn't be a level. Weight in a distant band can pull a mark far out, and the centre too.", "Densities of states are of both spins, and are converged to about 5%, except beside narrow peaks and in dips. Those at the Fermi level are averaged over about 0.1 eV, so beside a steep edge they take in its tail.", "The rest of the states lies in shells that aren't named, such as most elements' outer s, or in no orbital, as between the atoms. Most metals' empty p shells aren't projected on, so their neighbours' counts and shares take in part of that weight.", "The remaining notes are on the crystal's structure and ground state.", "r²SCAN puts the magnetic metals Cr, Fe and Co too low in energy beside many of their compounds, so one that has been made can seem unstable, most of all where that element is among its competing phases.", "r²SCAN can give a metal moments that are too large, or that the real one lacks, and can choose the wrong order."], "caution": "The crystal's structure or ground state is in some doubt; see the notes after the results.", "structure": {"cell": {"a": 2.713, "c": 10.212}, "sites": [["Mn", "1a", 0, 0, 0], ["Fe", "1b", 0, 0, 0.5], ["Si", "2h", 0.5, 0.5, 0.1358], ["Si", "2h", 0.5, 0.5, 0.3656]], "relaxed_in": "r²SCAN", "starting_structure": "a calculated one from the Materials Project"}, "values": {"filled_shells": {"Mn 3d": {"electrons_per_atom": 6.3, "centre_eV": -2.37, "lower_mark_eV": -5.7, "upper_mark_eV": -0.8}, "Fe 3d": {"electrons_per_atom": 7.2, "centre_eV": -2.56, "lower_mark_eV": -5.6, "upper_mark_eV": -1.0}, "Si 3p": {"electrons_per_atom": 2.8, "centre_eV": -5.08, "lower_mark_eV": -10.1, "upper_mark_eV": -1.9}}, "states_at_the_fermi_level_per_eV_per_atom": 0.34, "mean_states_per_eV_per_atom_in_ranges_from_the_fermi_level": {"−1.5 to 0 eV": 0.54, "−0.3 to 0 eV": 0.25, "0 to 0.3 eV": 0.55, "0 to 1.5 eV": 0.41}, "shares_at_the_fermi_level_percent": {"Mn 3d": 55, "Fe 3d": 20, "Si 3p": 19, "the rest": 6}, "states_at_the_fermi_level_per_eV_per_atom_of_its_element": {"Mn 3d": 1.14, "Fe 3d": 0.42, "Si 3p": 0.097}}, "ground_state": {"method": "r²SCAN", "program": "our DFT code", "energy_above_hull_meV_per_atom": 61, "magnetic_order": "ferromagnetic", "kind_of_order_is_decided_in_this_method": false}, "notes_on_the_results": {"notes": ["Within 1.5 eV of the Fermi level the density of states, per eV and atom and averaged over about 0.1 eV, is highest (1.00) at −1.30 eV. Within 1.5 eV of the Fermi level it is lowest (0.19) at −0.30 eV.", "The remaining notes are on the crystal's structure and ground state.", "The magnetic order is undecided, since the lowest states are too close to rank with confidence."]}, "run_times": {"this_property": ["Our DFT code, r²SCAN single point with density of states (6 atoms, 676 k-points, 4,032-point k-mesh for the density of states, spin-polarised): 17 s on 16 vCPUs (AMD EPYC)."]}}